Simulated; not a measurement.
{"formula": "Ca2YSnN", "space_group": "P4/mmm", "property": "plasma frequency and Fermi velocity", "method": {"name": "r²SCAN", "program": "The DFT code and BoltzTraP2 26.3.1", "known_error": "In our tests on 28 metals, its plasma frequencies missed the measured ones by 13% in the median and were mostly too high, most of all in the magnets Fe and FeSn, at 1.7 and 2.6 times the measured."}, "notes": ["BoltzTraP2 interpolated the bands from 7600 irreducible k-points. The sums over the Fermi surface are at 300 K, without spin–orbit coupling. The plasma frequency is Drude's, unscreened. All electrons are taken to have one mean free path λ, which isn't calculated. Correlations that make electrons heavier are left out."], "caution": "Some of these results are doubtful; see the notes after them.", "values": {"plasma_frequency_eV": 1.12, "rms_fermi_velocity_1e5_m_per_s": 5.84, "resistivity_times_mean_free_path_1e-16_ohm_m2": 239, "lowest_plasma_frequency_eV": 1.04, "highest_plasma_frequency_eV": 1.16, "resistivity_times_mean_free_path_along_best_axis_1e-16_ohm_m2": 220, "resistivity_times_mean_free_path_along_worst_axis_1e-16_ohm_m2": 290}, "structure": {"cell": {"a": 4.84, "c": 4.815}, "sites": [["Ca", "2e", 0, 0.5, 0.5], ["Y", "1a", 0, 0, 0], ["Sn", "1c", 0.5, 0.5, 0], ["N", "1b", 0, 0, 0.5]], "relaxed_in": "r²SCAN", "starting_structure": "a calculated one from the Alexandria database"}, "ground_state": {"method": "r²SCAN", "program": "dft", "energy_above_hull_meV_per_atom": 64, "magnetic_order": "none"}, "notes_on_the_results": {"notes": ["The plasma frequency is 1.16 eV in the ab plane and 1.04 along c, with a root mean square of 1.12. On their own k-mesh, these sums have 0.032 states per eV and atom at the Fermi level.", "The resistivity times λ is 220 × 10⁻¹⁶ Ω m² in the ab plane and 290 along c, with a harmonic mean of 239.", "In this method it has few carriers, whose number rests on a slight overlap of the bands, so these figures are only rough."]}, "run_times": {"this_property": ["r²SCAN single point with band energies, 7 runs (5 atoms, 392 k-points): from 9 s (bands at 75 k-points) to 18 s (bands at 320 k-points) on 4 vCPUs (AMD EPYC), summing to 1.7 min.", "r²SCAN single point with band energies, 6 runs (5 atoms, 392 k-points): from 8 s (bands at 448 k-points) to 17 s (bands at 2,533 k-points) on 16 vCPUs (AMD EPYC), summing to 81 s.", "BoltzTraP2, band interpolation and Boltzmann transport, 5 runs (5 atoms): from 4 s (4 bands, 75 irreducible k-points) to 69 s (5 bands, 2,835 irreducible k-points) on 4 vCPUs (AMD EPYC), summing to 90 s.", "BoltzTraP2, band interpolation and Boltzmann transport (5 atoms, 5 bands, 7,600 irreducible k-points): 5.4 min on 32 vCPUs (AMD EPYC).", "Together these used 3.5 vCPU-hours."]}}